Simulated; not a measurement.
{"formula": "InGaSn", "space_group": "Fmmm", "property": "optical response and colour of a metal", "method": {"name": "r²SCAN", "program": "dft", "known_error": "In our tests on 21 metals, its reflectance near 633 nm missed the measured one by 4 percentage points in the median, but by 19 to 28 in copper, TiN and AuAl₂, and in an earlier test by 38 in VN."}, "notes": ["The spectrum is that of independent particles, without local fields or spin–orbit coupling. The free electrons' damping isn't calculated, but taken as 0.1 eV. The transitions between bands are smeared by 0.1 eV, and their lifetimes, which would smooth peaks and dips, are left out.", "A reflectance is a flat surface's at normal incidence, and the colour is that of its mirror reflection in daylight. They and ε are means over polarisations. The film is free-standing and has that mean ε, and the sunlight is AM1.5G. The sphere is far smaller than the wavelength, and a value for a range is a mean over photon energy.", "The lowest plasmon is taken as the first energy at which ε₁ rises through zero with an ε₂ under 2, or under 5 if that zero is sharp. The strongest peak of energy loss can lie far higher. Over 8 eV ε₁ often grazes zero, so the plasmon can be many eV wide, and another zero could have counted. Its energy hasn't been tested against measurement.", "The remaining notes are on the crystal's structure and ground state.", "r²SCAN puts grey tin, the reference for Sn, about 0.1 eV per atom too far below white tin, the metal (against the real difference in Mehl et al., arXiv:2010.07168). So a metal's formation energy can be about 0.1 eV too high for each Sn atom, as our fit to measured intermetallics also finds, with a wide scatter. That changes its energy above the hull only where elemental Sn is a competing phase."], "values": {"unscreened_plasma_energy_of_free_electrons_eV": 8.48, "least_unscreened_plasma_energy_over_polarisations_eV": 7.89, "polarisation_of_plasmon_and_onset": "along a", "lowest_plasmon_eV": 12.48, "interband_onset_eV": null, "reflectance_percent": {"450 nm": 88, "550 nm": 87, "633 nm": 87, "650 nm": 87}, "permittivity_at_633_nm": {"ε1": -45, "ε2": 24}, "interband_ε2": {"0.5 eV": 185, "0.75 eV": 127, "1 eV": 83, "1.25 eV": 61, "1.5 eV": 44, "2 eV": 22, "3 eV": 6.8, "5 eV": 1.4}, "plasmonic_quality_−ε1/ε2_at_633_nm": 1.8, "colour_CIELAB": {"L*": 95, "a*": 0, "b*": -1, "C*": 1}, "sunlight_absorbed_by_an_opaque_piece_percent": 12, "daylight_through_a_10_nm_film_percent": 10, "width_of_hyperbolic_range_eV": 0.0, "absorption_of_a_small_sphere_in_water_um2_per_um3": {"400 to 700 nm": 3.7, "700 to 1350 nm": 1.1}, "mean_interband_ε2_from_800_to_2500_nm": 93}, "structure": {"cell": {"a": 5.481, "b": 10.737, "c": 9.855}, "sites": [["In", "8h", 0, 0.1479, 0], ["Ga", "8f", 0.25, 0.25, 0.25], ["Sn", "8i", 0, 0, 0.3411]], "relaxed_in": "r²SCAN", "starting_structure": "a calculated one from the Alexandria database"}, "ground_state": {"method": "r²SCAN", "program": "dft", "energy_above_hull_meV_per_atom": 130, "magnetic_order": "none"}, "notes_on_the_results": {"notes": ["The free electrons' plasma energy is 8.48 eV (9.2 along a, 7.9 along b and 8.3 along c). The plasmon is given for light polarised along a, where the crystal conducts best. With the transitions between bands, the lowest plasmon lies at 12.48 eV, where that polarisation's ε₁ rises through zero and ε₂, with the free electrons' part, is 0.10.", "For light polarised along a, the ε₂ of the transitions between bands is already over 1 at 0.3 eV, the lowest energy that is looked at, so no onset is given. A clear window, in which it stays under 1 just above the plasmon, is looked for only where the plasmon lies under 5 eV.", "At 633 nm, depending on the polarisation, it reflects 91% along a, 87% along b and 84% along c, a contrast of 7 points.", "The absorption of a small sphere of it in water has no strong, clear peak between 0.5 and 5 eV, but rises to 51 μm² per μm³ by 5 eV. The sphere's plasmon needs ε₁ near −3.5 and a small ε₂."]}, "run_times": {"this_property": ["r²SCAN single point with independent-particle optics (6 atoms, 8×8×8 k-mesh, 84 bands, k·p interpolation between the k-points): 93 s on 4 vCPUs (AMD EPYC)."]}}